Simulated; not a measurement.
{"formula": "NaYMgWO6", "space_group": "P2_1", "property": "lattice thermal conductivity", "of": {"temperature_K": 600}, "method": {"name": "the phonons' Boltzmann equation with three-phonon, four-phonon and isotope scattering, and wave-like tunnelling between branches, on forces from r²SCAN", "program": "The DFT code, phono3py 4.13 and FourPhonon 1.3, with our own scripts for the force constants", "known_error": "In our test of r²SCAN near 300 K on 7 crystals with such strongly damped phonons, it was typically a factor of 1.4 from the measured value, and mostly too low."}, "notes": ["The crystal is taken as perfectly ordered, and any mixing of its elements on one kind of site, as in a solid solution, would usually lower the conductivity, and greatly if their masses differ widely.", "The conductivity is a mean over directions, for the perfect lattice as it is at 0 K, whether or not that survives to this temperature.", "The force constants were fitted to the forces in 142 randomly displaced supercells, with Born charges found by perturbation theory with r²SCAN.", "The strongest bonds set the cubic forces' share, which says little of a loosely held atom.", "The carriers' medians are weighted by the heat that each mode carries, and that of the free path needn't be the product of the other two. These medians follow whichever modes still carry the heat, so more scattering can raise them.", "Branches are counted from the lowest at each wavevector.", "The phonons' mesh has 315 wavevectors, and a listed mode's share of the heat is that of all its equivalent wavevectors together. The modes nearest Γ also stand for the longer waves that the mesh misses, so their shares, and those of the lowest frequencies, depend on the mesh.", "Tunnelling between branches is in the conductivity, and is left out of the shares of the heat and of the medians.", "Wavevectors q are in the reciprocal axes of the conventional cell.", "The values leave out spin–orbit coupling.", "The remaining notes are on the crystal's structure and ground state.", "In a wide-gap oxide of Ti, V, Nb, Ta, Mo or W, the gap in r²SCAN is typically 0 to 15% below the measured edge of absorption, by our tests."], "caution": "Some of these results are doubtful; see the notes after them.", "structure": {"cell": {"a": 5.334, "b": 5.499, "c": 7.782, "beta": 90.32}, "sites": [["Na", "2a", 0.2471, 0, 0.0013], ["Y", "2a", 0.2636, 0.0967, 0.5007], ["Mg", "2a", 0.2499, 0.5414, 0.7527], ["W", "2a", 0.2392, 0.5346, 0.2363], ["O", "2a", 0.0529, 0.2153, 0.778], ["O", "2a", 0.075, 0.2346, 0.2172], ["O", "2a", 0.1469, 0.5009, 0.4955], ["O", "2a", 0.3272, 0.5637, 0.0117], ["O", "2a", 0.4418, 0.8129, 0.3132], ["O", "2a", 0.4665, 0.8375, 0.6868]], "relaxed_in": "r²SCAN", "starting_structure": "a calculated one from the Open Quantum Materials Database"}, "values": {"conductivity_W_per_m_K": 2.5, "conductivity_by_axis_W_per_m_K": {"a": 2.6, "b": 2.8, "c": 2.2}, "isotopically_pure_conductivity_W_per_m_K": 2.5, "conductivity_in_100_nm_grains_W_per_m_K": 2.1, "conductivity_by_axis_within_one_100_nm_grain_W_per_m_K": {"a": 2.2, "b": 2.3, "c": 1.9}, "frequency_below_which_heat_is_carried_in_100_nm_grains_cm-1": {"50%": 66, "90%": 212}, "percent_of_heat_by_the_lowest_three_branches_in_100_nm_grains": 79, "lattice_thermal_diffusivity_mm2_per_s": 0.75, "isochoric_heat_capacity_MJ_per_m3_K": 3.36, "heat_carriers": {"median_free_path_nm": 21, "median_speed_km_per_s": 3.1, "median_lifetime_ps": 5.6, "percent_of_heat_capacity_that_carries_half_the_heat": 0.38}, "frequency_below_which_heat_is_carried_cm-1": {"50%": 59, "90%": 167}, "percent_of_heat_by_frequency_cm-1": {"0 to 50": 38, "50 to 100": 46, "100 to 150": 5, "150 to 200": 3, "200 to 250": 1, "250 to 300": 0, "300 to 350": 1, "350 to 400": 1, "over 400": 5}, "percent_of_heat_by_branch": {"1": 27, "2": 33, "3": 24, "4": 1, "5": 1, "6": 1, "7 to 60": 13}, "modes_that_carry_the_most_heat": [{"branch": 3, "at": "q = (1/9, 0, 0)", "equivalent_wavevectors": 2, "frequency_cm-1": 43, "speed_km_per_s": 6.0, "lifetime_ps": 12, "percent_of_heat": 3.9}, {"branch": 2, "at": "q = (0, 1/7, 0)", "equivalent_wavevectors": 2, "frequency_cm-1": 32, "speed_km_per_s": 3.7, "lifetime_ps": 22, "percent_of_heat": 3.8}, {"branch": 3, "at": "q = (0, 1/7, 0)", "equivalent_wavevectors": 2, "frequency_cm-1": 54, "speed_km_per_s": 5.8, "lifetime_ps": 8.0, "percent_of_heat": 3.4}, {"branch": 1, "at": "q = (0, 0, 1/5)", "equivalent_wavevectors": 2, "frequency_cm-1": 29, "speed_km_per_s": 3.3, "lifetime_ps": 24, "percent_of_heat": 3.2}, {"branch": 1, "at": "q = (1/9, 1/7, 0)", "equivalent_wavevectors": 4, "frequency_cm-1": 37, "speed_km_per_s": 3.1, "lifetime_ps": 16, "percent_of_heat": 3.1}, {"branch": 2, "at": "q = (1/9, 1/7, 0)", "equivalent_wavevectors": 4, "frequency_cm-1": 40, "speed_km_per_s": 3.5, "lifetime_ps": 13, "percent_of_heat": 3.1}, {"branch": 2, "at": "q = (1/9, 0, 0)", "equivalent_wavevectors": 2, "frequency_cm-1": 25, "speed_km_per_s": 3.5, "lifetime_ps": 26, "percent_of_heat": 3.0}, {"branch": 3, "at": "q = (0, 0, 1/5)", "equivalent_wavevectors": 2, "frequency_cm-1": 51, "speed_km_per_s": 5.6, "lifetime_ps": 6.9, "percent_of_heat": 2.8}], "heat_capacity_weighted_anharmonic_linewidth_percent_of_frequency": 5.3, "cubic_forces_at_classical_thermal_displacements_percent_of_harmonic": 21, "four_phonon_percent_of_heat_carrying_phonons_scattering": 9, "tunnelling_percent_of_conductivity": 28}, "ground_state": {"method": "r²SCAN", "program": "dft", "energy_above_hull_meV_per_atom": 0, "magnetic_order": "none"}, "notes_on_the_results": {"notes": ["The conductivity would be 7% higher without four-phonon scattering, and unchanged in the relaxation-time approximation.", "Our own correction for the longest sound waves, which phono3py's mesh samples poorly, gives 14% of the conductivity.", "The grains' walls are taken to scatter every phonon. The conductivity in grains includes 0.71 W/(m K) of tunnelling, which was calculated again with the walls' scattering added to the modes' widths. The values by axis within one grain include tunnelling.", "Tunnelling isn't calculated again for the mean values without four-phonon scattering and with one isotope of each element, but is held at 0.70 W/(m K).", "By the fitted force constants, the lowest optical mode at Γ is 95 cm⁻¹, moving the atoms mostly along a, with 65% of its kinetic energy on W, 14% on O and 10% on Y; and the lowest mode of the waves that double the cell, at q = (0, 0, 1/2), is 57 cm⁻¹, moving the atoms mostly along a, with 46% of its kinetic energy on W, 27% on Y and 20% on O. A mode can be low because its atoms are heavy, so these shares needn't show which atom is held most loosely.", "At 600 K its phonons are strongly damped. Heat then also shifts their frequencies, which is left out, and can change the value by a third or more.", "A separate calculation of its harmonic spectrum, by frozen waves, found no imaginary mode at its own wavevectors."]}, "run_times": {"this_property": ["Drawing of randomly displaced supercells: 4 s on 4 vCPUs (AMD EPYC).", "r²SCAN single point, 126 runs: from 6 s (80 atoms, 4 k-points) to 22 s (100 atoms, 2×2×2 k-mesh) on 16 vCPUs, summing to 25 min.", "r²SCAN single point, 20 runs: from 17 s (60 atoms, 4 k-points) to 27 s (100 atoms, 2 k-points) on 4 vCPUs (AMD EPYC), summing to 7.6 min.", "r²SCAN DFPT permittivity and Born charges with their ground state (20 atoms, 36 k-points, further k-points of its own for the field's response): 75 s on 4 vCPUs (Intel Xeon Platinum 8375C).", "phono3py and FourPhonon, phonon Boltzmann transport with three-phonon scattering and randomly sampled four-phonon processes, after a fit of force constants to given forces (20 atoms, 315 three-phonon q-points): 14 min on 16 vCPUs (AMD EPYC).", "Together these used 11 vCPU-hours."]}}